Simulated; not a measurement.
{"formula": "La6Ru2Ag", "space_group": "C2/m", "property": "Mössbauer parameters", "of": {"nucleus": "99Ru"}, "method": {"name": "r²SCAN", "program": "dft", "known_error": "In our tests its isomer shifts missed 11 measured ones by 0.06 mm/s on average, of a range of 1.9."}, "notes": ["The parameters are for atoms at rest. Velocities are for the γ ray of 89.4 keV. The coupling is eQVzz, for the excited level's tabulated quadrupole moment Q of +231 mb (Stone, IAEA, INDC(NDS)-0833, 2021).", "The isomer shift is against Ru metal, from the density at the nucleus by a straight line that is fitted to the measured shifts of 11 sites. Four of those are complex ions, which we calculated in salts of our own choice. We haven't compared this nucleus's calculated couplings with measured ones."], "values": {"sites": {"Ru": {"isomer_shift_mm_per_s": -0.09, "quadrupole_coupling_mm_per_s": 1.67, "Vzz_1e21_V_per_m2": 21.6, "asymmetry": 0.04, "Vzz_axis": "along c (towards a neighbouring La)"}}}, "structure": {"cell": {"a": 10.349, "b": 5.486, "c": 9.046, "beta": 99.05}, "sites": [["La", "4i", 0.0449, 0, 0.3451], ["La", "4i", 0.2918, 0, 0.661], ["La", "4i", 0.3498, 0, 0.1201], ["Ru", "4i", 0.3857, 0, 0.3911], ["Ag", "2a", 0, 0, 0]], "relaxed_in": "r²SCAN", "starting_structure": "a calculated one from the Alexandria database"}, "ground_state": {"method": "r²SCAN", "program": "dft", "energy_above_hull_meV_per_atom": 13, "magnetic_order": "none"}, "notes_on_the_results": {"notes": ["By Löwdin's projections, Ru's d orbitals hold 7.38 electrons, and dxy + dx²−y² − (dxz + dyz)/2 − dz² is +0.10, with z along the axis of Vzz. These counts move charge from anions to cations, so they compare only between sites with like neighbours, and to about 0.03 electron. A positive imbalance makes Vzz more positive, but uneven p orbitals, which aren't counted, often outweigh it."]}, "run_times": {"this_property": ["r²SCAN single point with electric field gradients, 2 runs (9 atoms): 22 s (720 k-points) and 44 s (1,600 k-points) on 16 vCPUs (AMD EPYC).", "r²SCAN single point (9 atoms, 384 k-points): 21 s on 16 vCPUs (AMD EPYC).", "Together these used 23 vCPU-minutes."]}}